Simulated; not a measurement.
{"formula": "Y5ScRu6", "space_group": "Immm", "property": "plasma frequency and Fermi velocity", "method": {"name": "r²SCAN", "program": "The DFT code and BoltzTraP2 26.3.1", "known_error": "In our tests on 28 metals, its plasma frequencies missed the measured ones by 13% in the median and were mostly too high, most of all in the magnets Fe and FeSn, at 1.7 and 2.6 times the measured."}, "notes": ["BoltzTraP2 interpolated the bands from 8410 irreducible k-points. The sums over the Fermi surface are at 300 K, without spin–orbit coupling. The plasma frequency is Drude's, unscreened. All electrons are taken to have one mean free path λ, which isn't calculated. Correlations that make electrons heavier are left out."], "values": {"plasma_frequency_eV": 6.07, "rms_fermi_velocity_1e5_m_per_s": 6.65, "resistivity_times_mean_free_path_1e-16_ohm_m2": 9.45, "lowest_plasma_frequency_eV": 5.72, "highest_plasma_frequency_eV": 6.48, "resistivity_times_mean_free_path_along_best_axis_1e-16_ohm_m2": 8.4, "resistivity_times_mean_free_path_along_worst_axis_1e-16_ohm_m2": 10.3}, "structure": {"cell": {"a": 4.745, "b": 6.723, "c": 14.256}, "sites": [["Y", "2a", 0, 0, 0], ["Y", "4i", 0, 0, 0.3359], ["Y", "4j", 0.5, 0, 0.1669], ["Sc", "2d", 0.5, 0, 0.5], ["Ru", "4h", 0, 0.2427, 0.5], ["Ru", "8l", 0, 0.2539, 0.1633]], "relaxed_in": "r²SCAN", "starting_structure": "a calculated one from the Alexandria database"}, "ground_state": {"method": "r²SCAN", "program": "dft", "energy_above_hull_meV_per_atom": 45, "magnetic_order": "none"}, "notes_on_the_results": {"notes": ["The plasma frequency is 6.48 eV along b, 5.98 along a and 5.72 along c, with a root mean square of 6.07. On their own k-mesh, these sums have 0.60 states per eV and atom at the Fermi level.", "The resistivity times λ is 8.40 × 10⁻¹⁶ Ω m² along b, 9.84 along a and 10.3 along c, with a harmonic mean of 9.45."]}, "run_times": {"this_property": ["r²SCAN single point with band energies, 20 runs (12 atoms, 192 k-points): from 16 s (bands at 65 k-points) to 97 s (bands at 1,052 k-points) on 16 vCPUs, summing to 14 min.", "BoltzTraP2, band interpolation and Boltzmann transport, 5 runs (12 atoms, 10 bands): from 6 s (65 irreducible k-points) to 45 s (2,800 irreducible k-points) on 4 vCPUs (Intel Xeon), summing to 77 s.", "BoltzTraP2, band interpolation and Boltzmann transport (12 atoms, 10 bands, 8,410 irreducible k-points): 3.9 min on 32 vCPUs (AMD EPYC).", "Together these used 5.8 vCPU-hours."]}}